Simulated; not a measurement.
{"formula": "BaSr2In2O6", "space_group": "I4mm", "property": "piezoelectric response", "method": {"name": "r²SCAN, from the Berry phases and stresses of strained cells, the Born charges and the vibrations at Γ, at 0 K", "program": "dft", "known_error": "In our tests of r²SCAN on three crystals like wurtzite, d₃₃ was 2 to 20% from the measured one, and a soft crystal's coefficients, or those whose electrons' and atoms' parts largely cancel, can be much further off."}, "notes": ["The remaining notes are on the crystal's structure and ground state.", "The gap of an oxide of Zn, Cd, In or tetravalent Sn in r²SCAN is often half the real one."], "values": {"largest_longitudinal_e_C_per_m2": null, "largest_longitudinal_d_pC_per_N": null, "largest_shear_d_pC_per_N": null, "size_of_hydrostatic_d_pC_per_N": null, "largest_longitudinal_g_mV_m_per_N": null, "largest_thickness_coupling_k2_percent": null, "largest_shear_thickness_coupling_k2_percent": null, "largest_clamped_film_e31f_C_per_m2": null, "largest_harvesting_figure_GPa": null, "e_C_per_m2": null, "d_pC_per_N": null}, "structure": {"cell": {"a": 4.143, "c": 20.713}, "sites": [["Ba", "2a", 0, 0, 0], ["Sr", "2a", 0, 0, 0.1837], ["Sr", "2a", 0, 0, 0.3643], ["In", "2a", 0, 0, 0.5843], ["In", "2a", 0, 0, 0.7811], ["O", "2a", 0, 0, 0.4827], ["O", "2a", 0, 0, 0.8807], ["O", "4b", 0, 0.5, 0.1057], ["O", "4b", 0, 0.5, 0.2637]], "relaxed_in": "r²SCAN", "starting_structure": "a calculated one from the Materials Project"}, "ground_state": {"method": "r²SCAN", "program": "dft", "energy_above_hull_meV_per_atom": 46, "magnetic_order": "none"}, "notes_on_the_results": {"notes": ["No reliable coefficients were found. A vibration at Γ is imaginary, at 55i cm⁻¹, so in r²SCAN the crystal would distort, unless zero-point motion or heat holds it. The response to a strain is given only at a minimum. That vibration's kinetic energy is 52% Sr and 47% O. Moving the atoms along the vibration at 55i cm⁻¹ would lower the space group to Cm, or further, depending on how its components are combined."]}, "run_times": {"this_property": ["r²SCAN DFPT Γ-point phonons, permittivity and Born charges with their ground state (11 atoms, 100 k-points, further k-points of its own for the field's response): 58 s on 16 vCPUs (Intel Xeon)."]}}